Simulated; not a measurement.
{"formula": "Pd4Pt5Ge4", "space_group": "I4/m", "property": "optical response and colour of a metal", "method": {"name": "r²SCAN", "program": "dft", "known_error": "In our tests on 21 metals, its reflectance near 633 nm missed the measured one by 4 percentage points in the median, but by 19 to 28 in copper, TiN and AuAl₂, and in an earlier test by 38 in VN."}, "notes": ["The spectrum is that of independent particles, without local fields or spin–orbit coupling. The free electrons' damping isn't calculated, but taken as 0.1 eV. The transitions between bands are smeared by 0.1 eV, and their lifetimes, which would smooth peaks and dips, are left out.", "A reflectance is a flat surface's at normal incidence, and the colour is that of its mirror reflection in daylight. They and ε are means over polarisations. The film is free-standing and has that mean ε, and the sunlight is AM1.5G. The sphere is far smaller than the wavelength, and a value for a range is a mean over photon energy.", "The lowest plasmon is taken as the first energy at which ε₁ rises through zero with an ε₂ under 2, or under 5 if that zero is sharp. The strongest peak of energy loss can lie far higher. Over 8 eV ε₁ often grazes zero, so the plasmon can be many eV wide, and another zero could have counted. Its energy hasn't been tested against measurement."], "values": {"unscreened_plasma_energy_of_free_electrons_eV": 3.75, "least_unscreened_plasma_energy_over_polarisations_eV": 3.5, "polarisation_of_plasmon_and_onset": "along c", "lowest_plasmon_eV": 18.65, "interband_onset_eV": null, "reflectance_percent": {"450 nm": 48, "550 nm": 50, "633 nm": 52, "650 nm": 53}, "permittivity_at_633_nm": {"ε1": -1.3, "ε2": 16}, "interband_ε2": {"0.5 eV": 77, "0.75 eV": 52, "1 eV": 38, "1.25 eV": 33, "1.5 eV": 24, "2 eV": 16, "3 eV": 12, "5 eV": 8.7}, "plasmonic_quality_−ε1/ε2_at_633_nm": 0.08, "colour_CIELAB": {"L*": 76, "a*": 2, "b*": 2, "C*": 3}, "sunlight_absorbed_by_an_opaque_piece_percent": 42, "daylight_through_a_10_nm_film_percent": 29, "width_of_hyperbolic_range_eV": 0.0, "absorption_of_a_small_sphere_in_water_um2_per_um3": {"400 to 700 nm": 17, "700 to 1350 nm": 5.3}, "mean_interband_ε2_from_800_to_2500_nm": 42}, "structure": {"cell": {"a": 9.804, "c": 4.093}, "sites": [["Pd", "8h", 0.1025, 0.3902, 0], ["Pt", "2a", 0, 0, 0], ["Pt", "8h", 0.3175, 0.61, 0], ["Ge", "8h", 0.1025, 0.7562, 0]], "relaxed_in": "r²SCAN", "starting_structure": "a calculated one from the Alexandria database"}, "ground_state": {"method": "r²SCAN", "program": "dft", "energy_above_hull_meV_per_atom": 94, "magnetic_order": "none"}, "notes_on_the_results": {"notes": ["The free electrons' plasma energy is 3.75 eV (3.5 across c and 4.2 along c). The plasmon is given for light polarised along c, where the crystal conducts best. That polarisation's ε₁ first rises through zero at 2.31 eV, but with an ε₂ of 15 that is too damped to count as a plasmon. The lowest zero that is sharp, or has little loss, is the plasmon at 18.65 eV.", "For light polarised along c, the ε₂ of the transitions between bands is already over 1 at 0.3 eV, the lowest energy that is looked at, so no onset is given. A clear window, in which it stays under 1 just above the plasmon, is looked for only where the plasmon lies under 5 eV.", "The absorption of a small sphere of it in water has no strong, clear peak between 0.5 and 5 eV, but rises to 49 μm² per μm³ by 5 eV. The sphere's plasmon needs ε₁ near −3.5 and a small ε₂.", "From 6.49 eV to 6.90 eV, ε₁ is negative for one polarisation and positive for another, and that is the widest of several such stretches. But to count as hyperbolic it has to be larger in size than ε₂ in both, and no such range is 0.05 eV wide. Within that stretch it comes nearest at 6.76 eV, where ε is 0.22 + 7.3i across c and −0.38 + 7.3i along c."]}, "run_times": {"this_property": ["r²SCAN single point with independent-particle optics (13 atoms, 375 k-points, 215 bands, k·p interpolation between the k-points): 4.3 min on 4 vCPUs (Intel Xeon)."]}}